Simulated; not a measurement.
{"formula": "Li3OsO4", "space_group": "P2/c", "property": "magnetic ordering temperature, exchange couplings and magnons", "method": {"name": "r²SCAN linear response, with a classical Monte Carlo", "program": "The DFT code and UppASD 6.0.2"}, "notes": ["The spins are turned slightly, with all the electrons free to relax, and the energy is mapped on E = −Σ J e·e over pairs of unit vectors, so a positive J favours parallel spins.", "The magnons are from linear spin-wave theory without anisotropy.", "The Curie–Weiss temperature is much rougher than an ordering temperature, and can have the wrong sign where couplings compete.", "A coupling's neighbours are the number of such pairs that an atom of its first site has, on average.", "With the same couplings, quantum spins S would have mean-field and Curie–Weiss temperatures (S + 1)/S times as large as these classical ones.", "An element's sites are numbered as they come in the structure.", "The values leave out spin–orbit coupling.", "The remaining notes are on the crystal's structure and ground state.", "With spin–orbit coupling a gap in r²SCAN is usually too narrow, so it needn't be nearer the real one than the gap without.", "The magnetic orders were compared without spin–orbit coupling, which is strong on Os, and can change which is lowest.", "r²SCAN can choose the wrong magnetic order, or give one to a crystal that really has none."], "caution": "The crystal's structure or ground state is in some doubt; see the notes after the results.", "structure": {"cell": {"a": 5.088, "b": 5.909, "c": 5.105, "beta": 109.88}, "sites": [["Li", "2e", 0, 0.0949, 0.25], ["Li", "2e", 0, 0.6392, 0.25], ["Li", "2f", 0.5, 0.8834, 0.25], ["Os", "2f", 0.5, 0.3575, 0.25], ["O", "4g", 0.2575, 0.1376, 0.0186], ["O", "4g", 0.2742, 0.39, 0.4963]], "relaxed_in": "r²SCAN", "starting_structure": "a calculated one from the Open Quantum Materials Database"}, "values": {"neel_temperature_K": 41, "mean_field_temperature_K": 104, "curie_weiss_temperature_K": -183, "model_keeps_the_order": true, "magnon_bandwidth_meV": 19, "fastest_magnon_speed_km_per_s": 6.3, "slowest_magnon_speed_km_per_s": 4.5, "mean_spins_with_what_they_induce_μB": {"Os": 2.85}, "chief_couplings": [{"pair": "Os–Os", "distance_Å": 3.06, "neighbours": 2, "spins": "opposed", "J_meV": -14.3}, {"pair": "Os–Os", "distance_Å": 4.94, "neighbours": 2, "spins": "opposed", "J_meV": -1.9}, {"pair": "Os–Os", "distance_Å": 5.09, "neighbours": 2, "spins": "opposed", "J_meV": -1.1}, {"pair": "Os–Os", "distance_Å": 5.11, "neighbours": 2, "spins": "parallel", "J_meV": -3.6}, {"pair": "Os–Os", "distance_Å": 5.14, "neighbours": 2, "spins": "parallel", "J_meV": -0.48}, {"pair": "Os–Os", "distance_Å": 5.85, "neighbours": 2, "spins": "opposed", "J_meV": -1.1}]}, "ground_state": {"method": "r²SCAN", "program": "dft", "energy_above_hull_meV_per_atom": 9, "magnetic_order": "antiferromagnetic"}, "notes_on_the_results": {"notes": ["In this calculation it is an insulator. The moment on O1 (0.25 μB) counts as induced, and not as a spin. Induced moments are by Hirshfeld's partitioning.", "All of one atom's couplings add up to: Os +27.0 meV. In such a sum each counts as positive where it favours this order. The model fades them out between 7 and 14 Å, and each sum is of the faded ones, though the chief couplings are given whole. In the model, parallel spins lie 37 meV per spin above this order, with the structure held.", "In the model this order is stable against every small turn, so no spiral, canting or other order lies lower.", "The response is on a k-mesh of 75 points, with a smearing of 0.05 eV.", "Moments on 4d and 5d elements, here Os, often shrink when they're turned far, which this model leaves out.", "The remaining notes are on the crystal's structure and ground state.", "The crystal lies 9 meV per atom above another structure of this formula, one from our own calculations in space group P-1.", "Without a U, the gap in r²SCAN of a compound with moments on an open d shell can be several times too narrow."]}, "run_times": {"this_property": ["r²SCAN single point (32 atoms, 60 k-points, spin-polarised, light settings): 4 s on 16 vCPUs (AMD EPYC).", "r²SCAN single point with exchange couplings (32 atoms, 75 k-points, spin-polarised): 7.5 min on 16 vCPUs (Intel Xeon).", "UppASD, classical Heisenberg Monte Carlo temperature scan with the model's ground state and spin waves (4 spins and 308 couplings per cell, supercells of some thousands of spins): 1.9 min on 2 vCPUs (AMD EPYC).", "Together these used 2.1 vCPU-hours."]}}